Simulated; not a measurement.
{"formula": "CsKOsBr6", "space_group": "C2", "property": "refractive index and optical absorption", "method": {"name": "r²SCAN+rVV10 by independent particles, moved to HSE06's gap, without excitons, local fields, phonons or spin–orbit coupling", "program": "dft", "known_error": "We have no test on magnets, and in our tests on 54 other crystals with direct gaps over 1.2 eV, it missed the refractive index measured below the gap by 3% on average."}, "notes": ["Spin–orbit coupling, which is left out, may change the gap and this spectrum.", "The onsets share the error of HSE06's gap. In our one test on a magnet of a 4d or 5d metal HSE06's gap was about 2 eV wider than the measured one, and in 44 magnetic insulators of 3d metals it missed by 0.7 eV on average.", "The remaining notes are on the crystal's structure and ground state.", "Without a U, the gap in r²SCAN+rVV10 of a compound with moments on an open d shell can be several times too narrow.", "The magnetic orders were compared without spin–orbit coupling, which is strong on Os, and can change which is lowest.", "r²SCAN+rVV10 can choose the wrong magnetic order, or give one to a crystal that really has none."], "caution": "Some of these results are doubtful; see the notes after them.", "structure": {"cell": {"a": 8.317, "b": 11.064, "c": 7.594, "beta": 98}, "sites": [["Cs", "2a", 0, 0, 0], ["K", "2b", 0, 0.71, 0.5], ["Os", "2b", 0, 0.2931, 0.5], ["Br", "4c", 0.1708, 0.2921, 0.2513], ["Br", "4c", 0.1732, 0.4511, 0.6626], ["Br", "4c", 0.1767, 0.1366, 0.6643]], "relaxed_in": "r²SCAN+rVV10", "starting_structure": "a calculated one from the Alexandria database"}, "values": {"refractive_index_at_long_wavelengths": 1.9, "electronic_permittivity": 3.63, "refractive_index_at_589_nm": 2.15, "refractive_index_at_589_nm_by_polarisation": {"perpendicular to the ab plane": 2.02, "along a": 2.17, "along b": 2.25}, "birefringence_at_long_wavelengths": 0.059, "birefringence_at_589_nm": 0.231, "abbe_number": null, "onset_of_direct_absorption_at_1_per_μm_eV": 1.66, "onset_above_band_gap_eV": 0.02, "onset_of_direct_absorption_at_10_per_μm_eV": 2.47, "direct_absorption_at_589_nm_per_μm": 0.38, "efficiency_of_an_ideal_solar_cell_0.5_μm_thick_by_direct_absorption_percent": 13.8}, "ground_state": {"method": "r²SCAN+rVV10", "program": "dft", "energy_above_hull_meV_per_atom": 121, "magnetic_order": "antiferromagnetic"}, "notes_on_the_results": {"notes": ["Every transition is moved up by 1.08 eV, which makes the least direct gap 1.65 eV, as in HSE06. That is also its band gap, to within 0.02 eV.", "The transition across r²SCAN+rVV10's least direct gap is forbidden or nearly so: its Kane energy 2|p|²/m is under 0.01 eV. No transition at that point up to 3.0 eV higher has a mean Kane energy of 1 eV.", "The polarisations' onsets lie close together: their spread, from where one reaches 1 per μm to where all do, is 0.02 eV.", "Up to 9 eV, the mean ε₂, smoothed by 0.1 eV, has 6 peaks, of which the lowest in energy and the most prominent are 2.4 at 2.5 eV, 2.3 at 3.6 eV, 3.1 at 5.3 eV and 4.7 at 6.7 eV.", "Light of 589 nm lies above the direct gap, so the index there is the real part of a complex one, which we haven't tested and which can change fast with the wavelength. The mean index doesn't rise from 656 nm to 486, where it is 2.03 and 2.02, so it has no Abbe number.", "Sunlight (AM1.5G) offers 24.3 mA/cm² above the band gap of 1.64 eV, of which a film 500 nm thick on a mirror, with no reflection at its front, absorbs 11.4. With only the radiative loss of a perfect absorber with that gap, a film's efficiency would be 13.8%. That is as uncertain as the absorption near the edge.", "The shift exceeds the gap that it corrects, so the strength of the absorption near the edge is uncertain. Where that absorption is strong, the index is uncertain too, even at long wavelengths. In a magnet one shift for all transitions is crude, and those within an ion's own shell, which colour many such crystals, are missing. If p, d or f levels of Os form a band edge, spin–orbit coupling mixes them, which can brighten a weak or forbidden transition, though not one that parity forbids.", "The remaining notes are on the crystal's structure and ground state.", "The crystal's relaxation began in space group P312 with 9 atoms in the primitive cell, and didn't keep that symmetry.", "By the formula's charges, its Os has four 5d electrons, and in an octahedron spin–orbit coupling usually leaves such an ion with no moment (J = 0). So the real crystal may well have no moments on Os, and no order of them. In our tests K₂OsBr₆ and Ba₂YIrO₆ kept their moments even with the coupling, though both are really non-magnetic (Warzanowski et al., doi:10.1103/PhysRevB.108.125120, 2023; and Hammerath et al., arXiv:1707.06027, 2017)."]}, "run_times": {"this_property": ["HSE06 single point with band energies (18 atoms, 12 k-points, bands at 4 k-points, spin-polarised): 44 s on 32 vCPUs (Intel Xeon).", "r²SCAN+rVV10 single point with independent-particle optics (18 atoms, 60 k-points, 202 bands, k·p interpolation between the k-points, spin-polarised): 2.6 min on 16 vCPUs (Intel Xeon).", "r²SCAN+rVV10 single point with independent-particle optics (18 atoms, 60 k-points, 1 k-point for the optics, 42 empty bands, spin-polarised): 2.7 min on 16 vCPUs (Intel Xeon).", "Together these used 1.8 vCPU-hours."]}}